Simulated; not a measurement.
{"film": "amorphous In–Ga–Zn oxide (In:Ga:Zn = 1:1:2)", "defect": "an oxygen vacancy", "series": "Oxygen vacancies in amorphous In–Ga–Zn oxide (In:Ga:Zn = 1:1:2), from site to site", "method": "Plane-wave PAW DFT in our DFT code, at the one k-point (¼, ¼, ¼) and at the film's own fixed lattice. r²SCAN found the structures, with the middle of a smooth cutoff at 330 eV in the searches and then at 540 eV. HSE06, DD-PBE0 and HISS are single points at those structures, at 510 eV. DD-PBE0 has 1/ε∞ = 0.28 of exact exchange, by the film's calculated ε∞, and HISS is a double range-separated hybrid. An even number of electrons was relaxed without spin, and then tested for a lower magnetic state in r²SCAN, but in the hybrids only at saddles with a narrow gap. \"HSE06, relaxed\" is no single point, but has each structure converged again in HSE06. At each charge DFT relaxed starting structures about the site, and for a full shell that stayed there a learned potential proposed more. The lowest form at the site was taken, which needn't be the lowest in the cell. Where hops were searched, it then settled, step by step, into any lower minimum that it reaches with its electrons kept, either over less than 0.2 eV or, if that minimum is no hop away, by a way no higher than its lowest hop. Values are for the settled form unless they say otherwise. A vacancy lies at that O site of the perfect film which is left over when all O are matched to those by the least movement, so it can move while trapped electrons stay on some of the same metals. An ionised one often settles at another site, and its main level then includes that move. Annealing, which wasn't done, would let an ionised one find lower sites and the glass close up further about it, and so raise its levels. A formation energy has the Fermi level at the conduction edge, counts O from ½O₂ and H from ½H₂ at rest, and has Kumagai and Oba's correction for a charge's images. A level (q/q′) is the Fermi level at which those charges tie. Levels are counted from the same method's conduction edge in the perfect cell, with its atoms at rest, so a negative one is in the gap and a positive one in the band. That edge is at Γ, from a 2×2×2 mesh. Electrons that spread over more than a quarter of the atoms are the band's, and give no value. Atoms' shares and charges, lengths and harmonic wavenumbers are r²SCAN's. A free energy adds the ideal gas and three modes for each atom that comes or goes, and no other change in the film's vibrations or edges. To see whether the glass itself had relaxed, each full shell's form was undone, with any missing O put back in the best of up to 25 holes. A form one hop away wasn't, and may include such a gain. It's the end of one of the lowest few hops, and others may end lower. In, Ga and Zn count as bonded to O within 2.65, 2.35 and 2.5 Å, and to H within 2.45, 2.2 and 2.25. A bond to O is broken or made if it passes that by 0.15 Å on both sides. Coordinates are in Å from the O, the vacant site, the H or the middle of two H.", "film's_making": "The film is modelled by 8 cubic, periodic and stoichiometric cells of 162 atoms, with no surface and no hydrogen of their own. A learned potential cooled each from a melt, at 30 K/ps from 1,900 to 700 K, at no pressure. Most compositions were cooled more slowly, but those like this one then tend to crystallise. r²SCAN relaxed the cells to zero pressure, though a cube keeps a shear stress of about 1 GPa, and aged them: it put a vacancy (neutral, and +2) or a proton at each O, or a hydride beside each metal atom, relaxed, undid that and relaxed again, and kept any form that was over 0.04 eV lower with no O–O or metal–metal bond. A wider search can still find lower ones. A sputtered or ALD film isn't made so, and its structure may differ.", "known_errors": "At 34 sites r²SCAN's search was repeated with twice the effort and another seed. Of their 60 forms, 49 kept their energy within 0.05 eV. Seven came out lower, by up to 0.4 eV (about 30% of r²SCAN's gap), and four higher, by up to 0.75. Forms in five compositions were relaxed again in cells eight times as large, in r²SCAN at the lower cutoff and with no new search. Some bare vacancies then gave their electrons to the band, and fell by 0.4 to 1.5 eV (30% of r²SCAN's gap or more), so the small cell can hold forms that a film wouldn't. They were all three neutral ones whose filled level lay within 0.3 eV of the conduction edge, three of 13 from there to 0.7, and seven of nine at +1 within 0.6, but none of 13 deeper forms. With electrons kept at the defect, 39 levels moved by 0.05 eV (root mean square; 4% of that gap), and 81 formation energies by 0.06, but 20 others, in which more than five atoms move over 0.5 Å, by 0.18 (15%). At the same structures, 16 r²SCAN levels differed in VASP by 0.04 eV, and 40 formation energies by 0.07 (root mean squares; 3 and 5% of the gap). From each method's conduction edge, 29 levels lay on average 0.57 eV higher in r²SCAN than in the RPA with G₀W₀'s edge, and 0.40 higher in HSE06 (19 and 14% of G₀W₀'s gap). DD-PBE0's and HISS's differed from the RPA's by 2 and 5% of it (root mean squares), though their gaps are 17% wider. Where the ionised vacancy barely stays at its site, how far it settles depends on the search. ", "lab_check": "We found no measured thermodynamic level or formation energy of this defect in an amorphous film, so those and their trends with composition are unchecked. In crystalline ZnO, each method makes the vacancy deep, with no stable +1 charge, as is observed. Its filled level's depth there was 32% (1.0 eV) less than its absorption peak's energy in HSE06, which misses our bar of 0.8 eV, and 9 to 11% less in DD-PBE0 and HISS. With no bar set, 53 neutral vacancies' filled levels in amorphous InGaZnO₄ were compared with the mean optical depths of states in two sorts of transistor, which were put down to vacancies only by comparison with DFT. On average HSE06's were 17 and 31% too shallow, DD-PBE0's 36 and 13% too deep, and HISS's within 15%. HSE06's gap of amorphous InGaZnO₄ is 21% under measured ones, and DD-PBE0's and HISS's are 8 to 9% over.", "cell": {"atoms": "In18 Ga18 Zn36 O90", "side_Å": 12.61, "film's_density_g/cm³": 5.67}, "site": "cell 3, site 120 (In2Zn2), an O that was chosen at random, apart from its cell's others, but its defect then led to a lower form of the cell, in which it needn't be a typical one", "that_O_in_the_perfect_film": {"its_metals_(and_how_many_O_each_has)": "Zn at 2.07 Å (4 O), Zn at 2.07 Å (4 O), In at 2.13 Å (6 O), In at 2.14 Å (5 O)", "Bader_charge_e": -1.29, "electron's_potential_energy_over_the_mean_at_O_eV": 0.21, "atoms_within_3.5_Å_xyz": "O 0.00 0.00 0.00; Zn 1.86 -0.88 -0.17; Zn -0.68 1.95 0.12; In -1.67 -0.67 -1.14; In 0.30 -0.09 2.12; O 2.48 0.64 -1.24; O -0.63 1.94 2.04; O -0.15 -1.12 -2.71; O 2.22 -0.95 1.73; O -2.27 1.69 -1.03; O 1.99 1.86 1.48; O -3.02 -0.39 0.59; Zn 1.27 0.30 -2.82; O -1.36 -2.77 -0.40; Ga 2.19 2.22 -0.31; O -1.14 -1.71 2.41; O 0.62 3.01 -0.84; O 1.92 -2.48 -1.28; Zn -0.02 -2.93 -1.72"}, "cell's_gap_eV": {"r²SCAN": 1.32, "HSE06": 2.45, "DD-PBE0": 3.44, "HSE06, relaxed": 2.5}, "calculated_static_permittivity_in_the_correction": 11.5, "charges": [{"charge": "+2", "starting_structures": "29, of which 3 went to another place or bonding", "film's_change": {"furthest_move": "In by 1.24 Å", "move_over_0.5_Å": "3 In, 7 Zn and 13 O", "bonds_broken": "1 In–O, 1 Ga–O and 7 Zn–O", "bonds_made": "4 In–O, 1 Ga–O and 8 Zn–O"}, "atoms_within_3.5_Å_xyz": "Zn -0.89 1.47 -0.20; O -0.61 1.09 1.64; In 0.52 -0.65 2.42; O 2.40 0.52 -1.16; O -1.63 -2.18 -0.73; O 0.43 2.76 -0.73; O -2.46 1.06 -1.09; O -0.20 -0.94 -2.85; Ga 2.14 2.11 -0.32; Zn 1.27 0.34 -2.84; O 2.48 -0.93 1.70; Zn 2.96 -1.10 -0.18; Zn -0.08 -2.72 -1.64; O 2.00 2.01 1.50; In -2.28 -0.72 -2.24; O 1.88 -2.44 -1.24; O -1.15 -2.07 2.37; Zn 0.34 3.07 1.61", "formation_energy_eV": {"r²SCAN": 3.08, "HSE06": 3.48, "DD-PBE0": 4.43, "HISS": 4.91, "HSE06, relaxed": 3.53}, "of_which_the_images'_correction_in_r²SCAN_eV": 0.54, "a_lower_form_one_hop_away": {"hop": "the vacancy moves", "formation_energy_eV": {"r²SCAN": 2.34, "HSE06": 2.6, "DD-PBE0": 3.51, "HISS": 3.81, "HSE06, relaxed": 2.66}, "notes": ["This site's list of hops leaves it out, as its search keeps only one for each place and each highest saddle.", "As an exception, this one was undone too, in r²SCAN at the lower cutoff, which showed a gain of the film's own of 0.08 eV."]}}, {"charge": "+1", "starting_structures": "5, of which 4 gave electrons to the conduction band", "trapped_electrons": {"of_the_highest_filled_level": "Zn with 3 O has 18% (and gains 0.27 e), In with 6 O has 14% (and gains 0.29 e)", "closest_of_those_metals": "Zn–In at 2.77 Å, against 3.08 in the perfect film"}, "film's_change": {"furthest_move": "Zn by 1.21 Å", "move_over_0.5_Å": "3 Zn, 3 O and 1 In", "bonds_broken": "3 Zn–O", "bonds_made": "1 In–O and 4 Zn–O"}, "trapped_electrons'_Kohn–Sham_level_eV": {"r²SCAN": -0.34, "HSE06": -0.8, "DD-PBE0": -1.64, "HISS": -1.27, "HSE06, relaxed": -1.04}, "formation_energy_eV": {"r²SCAN": 3.67, "HSE06": 3.81, "DD-PBE0": 4.33, "HISS": 4.82, "HSE06, relaxed": 3.84}, "of_which_the_images'_correction_in_r²SCAN_eV": 0.17}, {"charge": "0", "starting_structures": "44, of which 10 gave electrons to the conduction band", "trapped_electrons": {"of_the_highest_filled_level": "Zn with 3 O has 19% (and gains 0.44 e), In with 4 O has 18% (and gains 0.64 e)", "closest_of_those_metals": "Zn–In at 2.53 Å, against 3.08 in the perfect film"}, "film's_change": {"furthest_move": "Zn by 1.32 Å", "move_over_0.5_Å": "3 Zn, 5 O and 1 In", "bonds_broken": "1 In–O and 3 Zn–O", "bonds_made": "1 In–O and 4 Zn–O"}, "atoms_within_3.5_Å_xyz": "Zn -0.90 1.31 -0.48; In 0.45 -0.26 2.09; O -0.80 1.36 1.53; In -1.89 -0.66 -1.70; O 2.53 0.57 -1.22; O 0.48 2.78 -0.77; O 2.37 -0.95 1.59; Zn 1.28 0.23 -2.73; O 1.89 1.87 1.48; Ga 2.17 2.12 -0.32; O -1.43 -2.66 -0.49; O -1.15 -1.76 2.29; O 0.06 -1.29 -2.91; Zn 3.10 -1.06 -0.23; Zn 0.06 -2.87 -1.60; O 2.01 -2.45 -1.22; Zn 0.16 3.12 1.38; O -2.67 2.04 -0.89", "trapped_electrons'_Kohn–Sham_level_eV": {"r²SCAN": -0.41, "HSE06": -0.97, "DD-PBE0": -1.83, "HISS": -1.45, "HSE06, relaxed": -1.13}}], "stable_charge_at_the_conduction_edge,_before_any_hop": {"r²SCAN": "+2", "HSE06": "0", "DD-PBE0": "0", "HISS": "0", "HSE06, relaxed": "0"}, "those_methods_agree_on_it": false, "notes": ["Adding this defect and undoing it lowered the cell by 0.11 eV in r²SCAN, so the search began again from the lower cell, in which the chosen O may have moved, and all values are counted from that.", "At charge +2, the film doesn't go back once the defect is undone, but in r²SCAN stays 0.39 eV over where it began.", "At charge +1, in r²SCAN, the highest filled level lies over the conduction edge or within 0.6 eV of it, so in a larger cell the band may take its electrons.", "In HSE06, HISS and relaxed HSE06, the other charge is the stable one after that hop."], "note_on_the_runs": "A run of rough relaxations has up to four, with the time of all and the steps of the longest.", "run_times": ["rough r²SCAN relaxations of a search, in our DFT code, 72 runs (161 to 162 atoms): 43 to 745 s each on 8 vCPUs (AMD EPYC, Intel Xeon).", "relaxations with a learned potential, and not DFT, 4 runs (161 atoms): 3 to 7 s each on one shared H100.", "r²SCAN relaxation and single point, in our DFT code, 8 runs (161 to 162 atoms): 172 to 345 s each on 8 vCPUs (AMD EPYC).", "single points in HSE06, DD-PBE0, HISS, with the search for lower states, in our DFT code, 4 runs (161 to 162 atoms): 41 to 161 s each on one H200.", "HSE06 relaxation and single point, in our DFT code, 4 runs (161 to 162 atoms): 23 to 57 s each on one H200.", "rough r²SCAN relaxations of a search, in our DFT code, 10 runs (161 to 162 atoms): 235 to 861 s each on 4 vCPUs (AMD EPYC, Intel Xeon).", "the molecule O₂ in each method, in our DFT code (2 atoms): 54 s on one H200.", "r²SCAN force constants by finite differences, in our DFT code (162 atoms): 258 s on 8 vCPUs (AMD EPYC).", "r²SCAN saddle search and single point, in our DFT code (161 atoms): 192 s on 8 vCPUs (AMD EPYC).", "single points in HSE06, DD-PBE0, HISS, with the search for lower states, in our DFT code (161 atoms): 40 s on one H100.", "HSE06 relaxation and single point, in our DFT code (161 atoms): 23 s on one H100.", "single points in r²SCAN, HSE06, DD-PBE0, HISS, with the search for lower states, in our DFT code (162 atoms): 123 s on one H200.", "single points in HSE06, with the search for lower states, in our DFT code (162 atoms): 32 s on one H200."]}